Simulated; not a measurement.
{"formula": "Li4CdAl3", "space_group": "P-4m2", "property": "plasma frequency and Fermi velocity", "method": {"name": "r²SCAN", "program": "The DFT code and BoltzTraP2 26.3.1", "known_error": "In our tests on 28 metals, its plasma frequencies missed the measured ones by 13% in the median and were mostly too high, most of all in the magnets Fe and FeSn, at 1.7 and 2.6 times the measured."}, "notes": ["BoltzTraP2 interpolated the bands from 165 irreducible k-points. The sums over the Fermi surface are at 300 K, without spin–orbit coupling. The plasma frequency is Drude's, unscreened. All electrons are taken to have one mean free path λ, which isn't calculated. Correlations that make electrons heavier are left out."], "values": {"plasma_frequency_eV": 5.25, "rms_fermi_velocity_1e5_m_per_s": 9.56, "resistivity_times_mean_free_path_1e-16_ohm_m2": 18.3, "lowest_plasma_frequency_eV": 5.09, "highest_plasma_frequency_eV": 5.32, "resistivity_times_mean_free_path_along_best_axis_1e-16_ohm_m2": 17.5, "resistivity_times_mean_free_path_along_worst_axis_1e-16_ohm_m2": 20.1}, "structure": {"cell": {"a": 4.502, "c": 6.453}, "sites": [["Li", "1a", 0, 0, 0], ["Li", "1c", 0.5, 0.5, 0.5], ["Li", "2g", 0, 0.5, 0.251], ["Cd", "1b", 0.5, 0.5, 0], ["Al", "1d", 0, 0, 0.5], ["Al", "2g", 0, 0.5, 0.7446]], "relaxed_in": "r²SCAN", "starting_structure": "a calculated one from the Open Quantum Materials Database"}, "ground_state": {"method": "r²SCAN", "program": "dft", "energy_above_hull_meV_per_atom": 0, "magnetic_order": "none"}, "notes_on_the_results": {"notes": ["The plasma frequency is 5.32 eV in the ab plane and 5.09 along c, with a root mean square of 5.25. On their own k-mesh, these sums have 0.19 states per eV and atom at the Fermi level.", "The resistivity times λ is 17.5 × 10⁻¹⁶ Ω m² in the ab plane and 20.1 along c, with a harmonic mean of 18.3."]}, "run_times": {"this_property": ["r²SCAN single point with band energies, 2 runs (8 atoms, 360 k-points): 17 s (bands at 63 k-points) and 20 s (bands at 165 k-points) on 4 vCPUs (Intel Xeon).", "r²SCAN single point with band energies (8 atoms, 360 k-points, bands at 320 k-points): 6 s on 16 vCPUs (Intel Xeon).", "BoltzTraP2, band interpolation and Boltzmann transport, 2 runs (8 atoms, 4 bands): 9 s (165 irreducible k-points) and 10 s (63 irreducible k-points) on 4 vCPUs (Intel Xeon).", "Together these used 5.3 vCPU-minutes."]}}